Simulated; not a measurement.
{"formula": "Ba7Fe7F34", "space_group": "C2/m", "property": "electric field gradients and quadrupole couplings", "method": {"name": "r²SCAN+U (U = 2.5 eV on Fe)", "program": "dft", "known_error": "In our tests on 74 crystals, none a known magnet or with a U, 83 quadrupole couplings lay typically 10% from the measured ones, but small ones can be far off, and in four salts with nearly degenerate d orbitals Fe's Mössbauer splittings were mostly 1.6 to 3 times too large."}, "notes": ["The gradients are for atoms at rest. Vzz is the tensor's principal value of largest size. A coupling is the size of eQVzz/h, for the isotope's tabulated quadrupole moment Q (Stone, IAEA, INDC(NDS)-0833, 2021). A site's number counts its element's sites in the structure's order.", "The gradients are those of the magnetic state, whose order, uneven filling of the orbitals or slight distortion can give a site a gradient or an asymmetry that the structure's symmetry forbids. Where it makes a site's atoms differ, the largest is given. An NQR line leaves out the hyperfine field of that order, which would split it.", "The remaining notes are on the crystal's structure and ground state.", "In our tests on five chlorides and bromides, the gap in r²SCAN with a U was up to 1.5 eV too narrow. We have tested no fluoride, whose gap may be several eV too narrow.", "r²SCAN+U can choose the wrong magnetic order, or give one to a crystal that really has none."], "caution": "The crystal's structure or ground state is in some doubt; see the notes after the results.", "values": {"sites": {"Ba1": {"Vzz_1e21_V_per_m2": 12.4, "asymmetry": 0.47, "Vzz_axis": "at 64° to its shortest bond (to F)", "isotope": "137Ba", "quadrupole_coupling_size_MHz": 70.6, "highest_NQR_line_MHz": 36.6}, "Ba2": {"Vzz_1e21_V_per_m2": 7.66, "asymmetry": 0.49, "Vzz_axis": "at 55° to its shortest bond (to F)", "isotope": "137Ba", "quadrupole_coupling_size_MHz": 43.7, "highest_NQR_line_MHz": 22.7}, "Ba3": {"Vzz_1e21_V_per_m2": -7.52, "asymmetry": 0.72, "Vzz_axis": "at 33° to its shortest bond (to F)", "isotope": "137Ba", "quadrupole_coupling_size_MHz": 42.9, "highest_NQR_line_MHz": 23.2}, "Fe1": {"Vzz_1e21_V_per_m2": 12.3, "asymmetry": 0.11}, "Fe2": {"Vzz_1e21_V_per_m2": -1.83, "asymmetry": 0.12}, "Fe3": {"Vzz_1e21_V_per_m2": -3.05, "asymmetry": 0.18}, "F1": {"Vzz_1e21_V_per_m2": 6.66, "asymmetry": 0.06}, "F2": {"Vzz_1e21_V_per_m2": 5.97, "asymmetry": 0.15}, "F3": {"Vzz_1e21_V_per_m2": 5.03, "asymmetry": 0.42}, "F4": {"Vzz_1e21_V_per_m2": 6.27, "asymmetry": 0.34}, "F5": {"Vzz_1e21_V_per_m2": 7.49, "asymmetry": 0.27}, "F6": {"Vzz_1e21_V_per_m2": 9.33, "asymmetry": 0.22}, "F7": {"Vzz_1e21_V_per_m2": 5.92, "asymmetry": 0.4}, "F8": {"Vzz_1e21_V_per_m2": 5.56, "asymmetry": 0.25}, "F9": {"Vzz_1e21_V_per_m2": 6.83, "asymmetry": 0.39}, "F10": {"Vzz_1e21_V_per_m2": 4.78, "asymmetry": 0.13}}}, "structure": {"cell": {"a": 17.067, "b": 11.383, "c": 7.692, "beta": 101.89}, "sites": [["Ba", "2a", 0, 0, 0], ["Ba", "4i", 0.2641, 0, 0.1312], ["Ba", "8j", 0.1412, 0.2989, 0.2975], ["Fe", "2d", 0, 0.5, 0.5], ["Fe", "4i", 0.1745, 0, 0.5413], ["Fe", "8j", 0.1098, 0.243, 0.7993], ["F", "4i", 0.1133, 0, 0.3025], ["F", "4i", 0.2533, 0, 0.7624], ["F", "4i", 0.4359, 0, 0.6829], ["F", "8j", -0.0004, 0.2053, 0.2026], ["F", "8j", 0.085, 0.3621, 0.6117], ["F", "8j", 0.1087, 0.1233, 0.6111], ["F", "8j", 0.1198, 0.3688, 0.9677], ["F", "8j", 0.134, 0.1304, 0.9958], ["F", "8j", 0.2217, 0.2602, 0.8045], ["F", "8j", 0.2392, 0.1182, 0.4552]], "relaxed_in": "r²SCAN+U (U = 2.5 eV on Fe)", "starting_structure": "a calculated one from the Materials Project"}, "ground_state": {"method": "r²SCAN+U", "program": "dft", "energy_above_hull_meV_per_atom": 0, "magnetic_order": "ferrimagnetic", "kind_of_order_is_decided_in_this_method": false}, "notes_on_the_results": {"notes": ["The remaining notes are on the crystal's structure and ground state.", "The magnetic order is undecided, since the lowest states are too close to rank with confidence.", "The electrons with a U may settle in several states, and this is the lowest that a search found in this cell."]}, "run_times": {"this_property": ["r²SCAN+U single point with electric field gradients (48 atoms, 60 k-points, spin-polarised): 2.8 min on 16 vCPUs (AMD EPYC)."]}}